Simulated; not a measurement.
{"formula": "Gd2InSbO7", "space_group": "Imma", "property": "refractive index and optical absorption", "method": {"name": "r²SCAN by independent particles, moved to HSE06's gap, without excitons, local fields, phonons or spin–orbit coupling", "program": "dft", "known_error": "We have no test on magnets, and in our tests on 54 other crystals with direct gaps over 1.2 eV, it missed the refractive index measured below the gap by 3% on average."}, "notes": ["In a magnet one shift for all transitions is crude, and those within an ion's own shell, which colour many such crystals, are missing. If p, d or f levels of Sb form a band edge, spin–orbit coupling mixes them, which can brighten a weak or forbidden transition, though not one that parity forbids, and can shrink the spread between polarisations. r²SCAN misplaces the f levels of Gd, so the transitions from or to them are unreliable.", "The onsets share the error of HSE06's gap. In our tests on 31 oxides and halides of Zn, Cd, Ga, In, Ge, Sn or Sb, HSE06's gap was nearly always narrower than the measured one, by 0.55 eV on average.", "The remaining notes are on the crystal's structure and ground state.", "The gap in r²SCAN is typically 20 to 30% too narrow, by our tests.", "r²SCAN can choose the wrong magnetic order, or give one to a crystal that really has none."], "values": {"refractive_index_at_long_wavelengths": 1.98, "electronic_permittivity": 3.93, "refractive_index_at_589_nm": 2.02, "birefringence_at_long_wavelengths": 0.002, "birefringence_at_589_nm": 0.003, "abbe_number": 38, "onset_of_direct_absorption_at_1_per_μm_eV": 4.71, "onset_above_band_gap_eV": 0.76, "onset_of_direct_absorption_at_10_per_μm_eV": 5.4, "direct_absorption_at_589_nm_per_μm": 0, "efficiency_of_an_ideal_solar_cell_0.5_μm_thick_by_direct_absorption_percent": 0.0}, "structure": {"cell": {"a": 7.346, "b": 7.518, "c": 10.493}, "sites": [["Gd", "4a", 0, 0, 0], ["Gd", "4c", 0.25, 0.25, 0.25], ["In", "4d", 0.25, 0.25, 0.75], ["Sb", "4b", 0, 0, 0.5], ["O", "4e", 0, 0.25, 0.1287], ["O", "4e", 0, 0.25, 0.4345], ["O", "4e", 0, 0.25, 0.8534], ["O", "16j", 0.1991, 0.0251, 0.6247]], "relaxed_in": "r²SCAN", "starting_structure": "a calculated one from the Materials Project"}, "ground_state": {"method": "r²SCAN", "program": "dft", "energy_above_hull_meV_per_atom": 0, "magnetic_order": "ferrimagnetic"}, "notes_on_the_results": {"notes": ["Every transition is moved up by 0.93 eV, which makes the least direct gap 3.95 eV, as in HSE06. That is also its band gap.", "The transition across r²SCAN's least direct gap, at Γ, is forbidden or nearly so: its Kane energy 2|p|²/m is under 0.01 eV. The first transition at that point whose mean Kane energy is 1 eV or more lies 0.58 eV higher.", "Direct absorption that is under 1 per μm, but can still matter in a thick piece, begins at the least direct gap of 3.95 eV.", "Some polarisation reaches 1 per μm at 4.58 eV, and at 4.84 eV all of them do, a spread of 0.27 eV. By axis, it is first reached at 4.84 eV along a, 4.58 eV along b and 4.82 eV along c.", "Up to 11 eV, the mean ε₂, smoothed by 0.1 eV, has a peak of 5.0 at 8.4 eV.", "The remaining notes are on the crystal's structure and ground state.", "Its opposed Gd moments are equal, as in an antiferromagnet, and it counts as ferrimagnetic only because no symmetry relates their sites."]}, "run_times": {"this_property": ["HSE06 single point with band energies (22 atoms, 16 k-points, bands at 3 k-points, spin-polarised): 80 s on 16 vCPUs (Intel Xeon).", "r²SCAN single point with independent-particle optics (22 atoms, 5×5×5 k-mesh, 218 bands, k·p interpolation between the k-points, spin-polarised): 3.2 min on 16 vCPUs (Intel Xeon).", "r²SCAN single point with independent-particle optics (22 atoms, 5×5×5 k-mesh, 1 k-point for the optics, 83 empty bands, spin-polarised): 80 s on 16 vCPUs (Intel Xeon).", "Together these used 94 vCPU-minutes."]}}